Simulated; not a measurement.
{"series": "Wet etching by H₃PO₄, with 3 further water molecules: Si(OH)₂ in a ring of NH and SiH₂", "what_changes": "the ring's size", "about": "These values are gathered from the members' own records, and the series may have further members that aren't given here. A pair of members is compared in the methods that have both. The methods disagree on it if two put it in opposite orders, each by more than any stated margin, and it's otherwise too close to tell if one is within that margin. Signs are counted likewise. A percentage is null where the mean size is within the margin. Agreement between methods doesn't show that they're right.", "quantities": [{"quantity": "the free-energy barrier at 25 °C, in kJ/mol, as the largest rise from the separate reactants, their complex or an intermediate", "methods_and_checks": ["Each cluster is a free molecule, whose name gives the bond that breaks after a dash, or as atoms 1 and 2 of its SMILES, and one step's rate isn't a film's etch rate. The functionals' values are def2-TZVPD single points by PySCF 2.15.1, in SMD water unless another continuum is named, on B3LYP-D4's structures, which a learned potential proposed, and with B3LYP-D4's vibrations. Any CCSD(T) is Psi4 1.11's DLPNO, with MP2's correction to the basis limit and ωB97M-V's solvation. The separate reactants are the cluster alone, and the etchant with its waters, each at 1 mol/L but for water, which is pure. Every method's barrier is along the path whose top is the lowest found by ωB97M-V, though it may start from a minimum beside that path, and every method's highest free energy is on that same path, which needn't be the lowest by the other methods. These calculations missed their check against measurements. ωB97M-V's barriers are 13 kJ/mol (17%) off on average for molecules in water, and order 49 of 53 clearly different pairs rightly, but its differences are about as far off as the measured ones are large. Against films' etch rates it's 27 kJ/mol (30%) off for Si, Ge and their compounds, and 44 (54%) too low for metals' oxides. It orders only 24 of 35 clear pairs of films rightly, and wrongly makes nitride faster than silica in dilute HF, and Ge slower than Si in H₂O₂."], "members": [{"member": "Si(OH)₂–NH in the ring Si(OH)₂NH(SiH₂NH)", "note": "Associative. Its record lists a doubt.", "ωB97M-V": 11.2, "PBE0-D3(BJ)": 8.7, "r²SCAN-D4": 6.5, "LC-ωPBE-D3(BJ)": 8.8, "ωB97M-V in C-PCM": 9.5}, {"member": "Si(OH)₂–NH in the ring Si(OH)₂NH(SiH₂NH)₂", "note": "Associative.", "ωB97M-V": 30.3, "PBE0-D3(BJ)": 27.3, "r²SCAN-D4": 25.2, "LC-ωPBE-D3(BJ)": 28.1, "ωB97M-V in C-PCM": 31.9}, {"member": "Si(OH)₂–NH in the ring Si(OH)₂NH(SiH₂NH)₃", "note": "Associative.", "ωB97M-V": 38.4, "PBE0-D3(BJ)": 38.0, "r²SCAN-D4": 34.3, "LC-ωPBE-D3(BJ)": 35.0, "ωB97M-V in C-PCM": 37.7}], "agreement": {"margin": 4.0, "all methods": {"on_each_member's_sign": {"agree": 3, "disagree": 0}, "on_each_pair's_order": {"agree": 3, "disagree": 0}}, "PBE0-D3(BJ) against ωB97M-V": {"on_each_member's_sign": {"agree": 3, "disagree": 0}, "on_each_pair's_order": {"agree": 3, "disagree": 0}, "mean_difference": -1.97, "mean_absolute_difference_as_percent_of_the_mean_size": 7.4, "mean_absolute_difference_in_changes_between_members_as_percent_of_their_mean_size": 9.6}, "r²SCAN-D4 against ωB97M-V": {"on_each_member's_sign": {"agree": 3, "disagree": 0}, "on_each_pair's_order": {"agree": 3, "disagree": 0}, "mean_difference": -4.63, "mean_absolute_difference_as_percent_of_the_mean_size": 17.4, "mean_absolute_difference_in_changes_between_members_as_percent_of_their_mean_size": 3.7}, "LC-ωPBE-D3(BJ) against ωB97M-V": {"on_each_member's_sign": {"agree": 3, "disagree": 0}, "on_each_pair's_order": {"agree": 3, "disagree": 0}, "mean_difference": -2.67, "mean_absolute_difference_as_percent_of_the_mean_size": 10.0, "mean_absolute_difference_in_changes_between_members_as_percent_of_their_mean_size": 4.4}, "ωB97M-V in C-PCM against ωB97M-V": {"on_each_member's_sign": {"agree": 3, "disagree": 0}, "on_each_pair's_order": {"agree": 3, "disagree": 0}, "mean_difference": -0.267, "mean_absolute_difference_as_percent_of_the_mean_size": 5.0, "mean_absolute_difference_in_changes_between_members_as_percent_of_their_mean_size": 12.1}}}, {"quantity": "the path's highest free energy above the separate reactants at 25 °C, in kJ/mol", "methods_and_checks": ["Each cluster is a free molecule, whose name gives the bond that breaks after a dash, or as atoms 1 and 2 of its SMILES, and one step's rate isn't a film's etch rate. The functionals' values are def2-TZVPD single points by PySCF 2.15.1, in SMD water unless another continuum is named, on B3LYP-D4's structures, which a learned potential proposed, and with B3LYP-D4's vibrations. Any CCSD(T) is Psi4 1.11's DLPNO, with MP2's correction to the basis limit and ωB97M-V's solvation. The separate reactants are the cluster alone, and the etchant with its waters, each at 1 mol/L but for water, which is pure. Every method's barrier is along the path whose top is the lowest found by ωB97M-V, though it may start from a minimum beside that path, and every method's highest free energy is on that same path, which needn't be the lowest by the other methods. These calculations missed their check against measurements. ωB97M-V's barriers are 13 kJ/mol (17%) off on average for molecules in water, and order 49 of 53 clearly different pairs rightly, but its differences are about as far off as the measured ones are large. Against films' etch rates it's 27 kJ/mol (30%) off for Si, Ge and their compounds, and 44 (54%) too low for metals' oxides. It orders only 24 of 35 clear pairs of films rightly, and wrongly makes nitride faster than silica in dilute HF, and Ge slower than Si in H₂O₂."], "members": [{"member": "Si(OH)₂–NH in the ring Si(OH)₂NH(SiH₂NH)", "ωB97M-V": 11.2, "PBE0-D3(BJ)": 3.7, "r²SCAN-D4": 0.3, "LC-ωPBE-D3(BJ)": 8.8, "ωB97M-V in C-PCM": 9.5}, {"member": "Si(OH)₂–NH in the ring Si(OH)₂NH(SiH₂NH)₂", "ωB97M-V": 30.3, "PBE0-D3(BJ)": 27.3, "r²SCAN-D4": 25.2, "LC-ωPBE-D3(BJ)": 28.1, "ωB97M-V in C-PCM": 31.9}, {"member": "Si(OH)₂–NH in the ring Si(OH)₂NH(SiH₂NH)₃", "ωB97M-V": 38.4, "PBE0-D3(BJ)": 38.0, "r²SCAN-D4": 34.3, "LC-ωPBE-D3(BJ)": 35.0, "ωB97M-V in C-PCM": 37.7}], "agreement": {"margin": 4.0, "all methods": {"on_each_member's_sign": {"agree": 2, "disagree": 0, "too_close_to_tell": 1}, "on_each_pair's_order": {"agree": 3, "disagree": 0}}, "PBE0-D3(BJ) against ωB97M-V": {"on_each_member's_sign": {"agree": 2, "disagree": 0, "too_close_to_tell": 1}, "on_each_pair's_order": {"agree": 3, "disagree": 0}, "mean_difference": -3.63, "mean_absolute_difference_as_percent_of_the_mean_size": 13.6, "mean_absolute_difference_in_changes_between_members_as_percent_of_their_mean_size": 26.1}, "r²SCAN-D4 against ωB97M-V": {"on_each_member's_sign": {"agree": 2, "disagree": 0, "too_close_to_tell": 1}, "on_each_pair's_order": {"agree": 3, "disagree": 0}, "mean_difference": -6.7, "mean_absolute_difference_as_percent_of_the_mean_size": 25.2, "mean_absolute_difference_in_changes_between_members_as_percent_of_their_mean_size": 25.0}, "LC-ωPBE-D3(BJ) against ωB97M-V": {"on_each_member's_sign": {"agree": 3, "disagree": 0}, "on_each_pair's_order": {"agree": 3, "disagree": 0}, "mean_difference": -2.67, "mean_absolute_difference_as_percent_of_the_mean_size": 10.0, "mean_absolute_difference_in_changes_between_members_as_percent_of_their_mean_size": 4.4}, "ωB97M-V in C-PCM against ωB97M-V": {"on_each_member's_sign": {"agree": 3, "disagree": 0}, "on_each_pair's_order": {"agree": 3, "disagree": 0}, "mean_difference": -0.267, "mean_absolute_difference_as_percent_of_the_mean_size": 5.0, "mean_absolute_difference_in_changes_between_members_as_percent_of_their_mean_size": 12.1}}}, {"quantity": "the free energy of the whole reaction with the neutral reagent, between separate molecules with no explicit water at 25 °C, in kJ/mol", "methods_and_checks": ["Each cluster is a free molecule, whose name gives the bond that breaks after a dash, or as atoms 1 and 2 of its SMILES, and one step's rate isn't a film's etch rate. The functionals' values are def2-TZVPD single points by PySCF 2.15.1, in SMD water unless another continuum is named, on B3LYP-D4's structures, which a learned potential proposed, and with B3LYP-D4's vibrations. Any CCSD(T) is Psi4 1.11's DLPNO, with MP2's correction to the basis limit and ωB97M-V's solvation. The separate reactants are the cluster alone, and the etchant with its waters, each at 1 mol/L but for water, which is pure.", "Against eight measured equilibria, ωB97M-V's net reactions are 28 kJ/mol (109%) too favourable for the four in which HF replaces a borate's OH, and 6 (47%) off on average for the rest."], "members": [{"member": "Si(OH)₂–NH in the ring Si(OH)₂NH(SiH₂NH)", "note": "The form of N[SiH2]N[Si](O)(O)OP(=O)(O)O that is used has NH₃(Si) and O(P) in place of the named form's NH₂(Si) and OH(P), since none was found that is clearly lower by ωB97M-V.", "ωB97M-V": -121.4, "PBE0-D3(BJ)": -123.4, "r²SCAN-D4": -129.1, "LC-ωPBE-D3(BJ)": -126.0, "CCSD(T)": -119.8, "ωB97M-V in C-PCM": -112.8}, {"member": "Si(OH)₂–NH in the ring Si(OH)₂NH(SiH₂NH)₂", "note": "The form of N[SiH2]N[SiH2]N[Si](O)(O)OP(=O)(O)O that is used has NH₃(Si) and O(P) in place of the named form's NH₂(Si) and OH(P), since none was found that is clearly lower by ωB97M-V.", "ωB97M-V": -59.0, "PBE0-D3(BJ)": -63.9, "r²SCAN-D4": -65.1, "LC-ωPBE-D3(BJ)": -63.8, "CCSD(T)": -55.0, "ωB97M-V in C-PCM": -54.7}, {"member": "Si(OH)₂–NH in the ring Si(OH)₂NH(SiH₂NH)₃", "note": "The form of N[SiH2]N[SiH2]N[SiH2]N[Si](O)(O)OP(=O)(O)O that is used has NH₃(Si) and O(P) in place of the named form's NH₂(Si) and OH(P), since none was found that is clearly lower by ωB97M-V.", "ωB97M-V": -54.1, "PBE0-D3(BJ)": -60.2, "r²SCAN-D4": -63.0, "LC-ωPBE-D3(BJ)": -57.5, "CCSD(T)": -53.3, "ωB97M-V in C-PCM": -51.0}], "agreement": {"margin": 4.0, "all methods": {"on_each_member's_sign": {"agree": 3, "disagree": 0}, "on_each_pair's_order": {"agree": 2, "disagree": 0, "too_close_to_tell": 1}}, "PBE0-D3(BJ) against ωB97M-V": {"on_each_member's_sign": {"agree": 3, "disagree": 0}, "on_each_pair's_order": {"agree": 2, "disagree": 0, "too_close_to_tell": 1}, "mean_difference": -4.33, "mean_absolute_difference_as_percent_of_the_mean_size": 5.5, "mean_absolute_difference_in_changes_between_members_as_percent_of_their_mean_size": 6.1}, "r²SCAN-D4 against ωB97M-V": {"on_each_member's_sign": {"agree": 3, "disagree": 0}, "on_each_pair's_order": {"agree": 2, "disagree": 0, "too_close_to_tell": 1}, "mean_difference": -7.57, "mean_absolute_difference_as_percent_of_the_mean_size": 9.7, "mean_absolute_difference_in_changes_between_members_as_percent_of_their_mean_size": 4.2}, "LC-ωPBE-D3(BJ) against ωB97M-V": {"on_each_member's_sign": {"agree": 3, "disagree": 0}, "on_each_pair's_order": {"agree": 3, "disagree": 0}, "mean_difference": -4.27, "mean_absolute_difference_as_percent_of_the_mean_size": 5.5, "mean_absolute_difference_in_changes_between_members_as_percent_of_their_mean_size": 2.1}, "CCSD(T) against ωB97M-V": {"on_each_member's_sign": {"agree": 3, "disagree": 0}, "on_each_pair's_order": {"agree": 2, "disagree": 0, "too_close_to_tell": 1}, "mean_difference": 2.13, "mean_absolute_difference_as_percent_of_the_mean_size": 2.7, "mean_absolute_difference_in_changes_between_members_as_percent_of_their_mean_size": 4.8}, "ωB97M-V in C-PCM against ωB97M-V": {"on_each_member's_sign": {"agree": 3, "disagree": 0}, "on_each_pair's_order": {"agree": 2, "disagree": 0, "too_close_to_tell": 1}, "mean_difference": 5.33, "mean_absolute_difference_as_percent_of_the_mean_size": 6.8, "mean_absolute_difference_in_changes_between_members_as_percent_of_their_mean_size": 8.2}}}]}